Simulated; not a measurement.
{"formula": "Sr3Cu2Zn2As4", "space_group": "P-3m1", "property": "phonon spectrum", "method": {"name": "harmonic phonons by finite displacements in r²SCAN", "program": "The DFT code for the forces and phonopy 4.13 for the interpolation, with our own scripts for the force constants and sums", "known_error": "In our tests on crystals that r²SCAN makes metals without moments, the entropy at 298 K was typically 2% from the measured one and at worst 13% too low (13 crystals), the highest optical frequency at Γ, without any longitudinal shift, typically 4% and at worst 14% (14), and the zone's boundary wasn't tested."}, "notes": ["The force constants are from frozen waves at 4 distinct wavevectors, on a superlattice that is at least 8 Å across. The softest waves were calculated again with more k-points.", "The electrons are smeared by 0.15 eV, which weakens any anomaly that comes from the Fermi surface.", "On a superlattice under 10 Å across the displacements may be off by 5% or more, since it has few of the long waves on which they rest.", "The sums over the modes are given whether or not the crystal survives to each temperature, and leave out anharmonicity, thermal expansion and the electrons' part.", "The k-points can move a metal's low modes far: in our tests a denser mesh raised one by half in one metal, and made a large imaginary one real in another.", "An instability that the Fermi surface causes between the calculated wavevectors could be missed, as could a weak one to a uniform strain.", "The Debye temperature is that of a Debye spectrum with the same mean frequency, and can lie far from the usual one, which rests on the sound waves.", "The dispersion's lines are in the reciprocal axes of the conventional cell, and run from Γ up to the wave that doubles the primitive cell. A point with * is interpolated, which is least sure for the lowest branches, and can make a real mode imaginary. On a superlattice under 10 Å across, a low mode with * can be off by half or more, as one was in our test of HfVGe."], "caution": "Some of these results are doubtful; see the notes after them.", "values": {"has_imaginary_modes": false, "highest_frequency_cm-1": 220, "optical_frequencies_at_gamma_cm-1": [42, 42, 54, 54, 74, 74, 80, 87, 102, 102, 113, 113, 120, 120, 123, 125, 128, 141, 156, 169, 182, 182, 191, 191, 201, 201, 201, 201, 202, 202], "frequencies_at_zone_boundary_cm-1": {"A": [23, 23, 28, 28, 43, 45, 60, 60, 73, 73, 102, 102, 103, 113, 113, 120, 120, 122, 125, 133, 146, 173, 179, 182, 182, 191, 191, 201, 201, 201, 201, 201, 206], "M": [70, 77, 86, 88, 97, 97, 101, 101, 102, 102, 104, 105, 107, 109, 117, 121, 126, 128, 138, 144, 155, 162, 168, 181, 181, 189, 190, 190, 194, 202, 204, 209, 211], "L": [70, 76, 86, 93, 97, 97, 98, 100, 101, 103, 105, 105, 106, 108, 119, 120, 126, 128, 137, 148, 151, 164, 168, 181, 181, 189, 190, 190, 194, 202, 204, 209, 211]}, "dispersion_cm-1": {"(ζ, 0, 0)": {"ζ = 0": [0, 0, 0, 42, 42, 54, 54, 74, 74, 80, 87, 102, 102, 113, 113, 120, 120, 123, 125, 128, 141, 156, 169, 182, 182, 191, 191, 201, 201, 201, 201, 202, 202], "ζ = 1/4*": [55, 57, 67, 69, 73, 74, 85, 96, 103, 103, 108, 110, 114, 114, 116, 121, 122, 126, 128, 130, 134, 148, 156, 182, 182, 185, 190, 195, 198, 203, 205, 205, 206], "ζ = 1/2": [70, 77, 86, 88, 97, 97, 101, 101, 102, 102, 104, 105, 107, 109, 117, 121, 126, 128, 138, 144, 155, 162, 168, 181, 181, 189, 190, 190, 194, 202, 204, 209, 211]}, "(ζ, ζ, 0)": {"ζ = 0": [0, 0, 0, 42, 42, 54, 54, 74, 74, 80, 87, 102, 102, 113, 113, 120, 120, 123, 125, 128, 141, 156, 169, 182, 182, 191, 191, 201, 201, 201, 201, 202, 202], "ζ = 1/3*": [87, 87, 96, 96, 99, 101, 105, 105, 106, 107, 111, 111, 116, 116, 121, 121, 123, 128, 128, 146, 146, 162, 162, 180, 180, 185, 185, 192, 193, 193, 198, 217, 220], "ζ = 1/2": [70, 77, 86, 88, 97, 97, 101, 101, 102, 102, 104, 105, 107, 109, 117, 121, 126, 128, 138, 144, 155, 162, 168, 181, 181, 189, 190, 190, 194, 202, 204, 209, 211]}, "(0, 0, ζ)": {"ζ = 0": [0, 0, 0, 42, 42, 54, 54, 74, 74, 80, 87, 102, 102, 113, 113, 120, 120, 123, 125, 128, 141, 156, 169, 182, 182, 191, 191, 201, 201, 201, 201, 202, 202], "ζ = 1/4*": [13, 13, 24, 36, 36, 57, 57, 63, 74, 74, 98, 102, 102, 113, 113, 120, 120, 122, 125, 131, 149, 157, 176, 182, 182, 191, 191, 198, 201, 201, 201, 201, 208], "ζ = 1/2": [23, 23, 28, 28, 43, 45, 60, 60, 73, 73, 102, 102, 103, 113, 113, 120, 120, 122, 125, 133, 146, 173, 179, 182, 182, 191, 191, 201, 201, 201, 201, 201, 206]}}, "density_of_states": {"bin_width_cm-1": 20, "percent_of_modes": [0, 1, 2, 7, 13, 22, 14, 8, 4, 18, 11]}, "mean_frequency_cm-1": 135, "mean_frequency_by_element_cm-1": {"Sr": 116, "Cu": 136, "Zn": 128, "As": 153}, "debye_temperature_of_the_mean_frequency_K": 259, "widest_gap_cm-1": 0, "zero_point_energy_meV_per_atom": 25.1, "vibrational_free_energy_meV_per_atom": {"50 K": 25, "100 K": 20, "200 K": -3, "298 K": -36, "600 K": -184, "1000 K": -439}, "vibrational_entropy_J_per_K_mol_atoms": {"50 K": 4.2, "100 K": 13.8, "200 K": 28.3, "298 K": 37.7, "600 K": 54.8, "1000 K": 67.4}, "isochoric_heat_capacity_J_per_K_mol_atoms": {"50 K": 9.2, "100 K": 18.2, "200 K": 22.9, "298 K": 24.0, "600 K": 24.7, "1000 K": 24.9}, "isochoric_specific_heat_at_298_K_J_per_g_K": 0.322, "mean_on_site_force_constant_N_per_m": {"Sr": 75, "Cu": 76, "Zn": 71, "As": 114}, "rms_displacement_along_one_axis_at_298_K_Å": {"Sr": 0.091, "Cu": 0.096, "Zn": 0.105, "As": 0.087}, "rms_displacement_along_one_axis_at_0_K_Å": {"Sr": 0.042, "Cu": 0.047, "Zn": 0.048, "As": 0.042}, "rms_displacement_by_axis_at_298_K_Å": {"Sr": {"c": 0.091, "perpendicular to c": 0.092}, "Cu": {"c": 0.103, "perpendicular to c": 0.093}, "Zn": {"c": 0.107, "perpendicular to c": 0.104}, "As": {"c": 0.094, "perpendicular to c": 0.082}}}, "structure": {"cell": {"a": 4.236, "c": 15.816}, "sites": [["Sr", "1a", 0, 0, 0], ["Sr", "2c", 0, 0, 0.271], ["Cu", "2d", "1/3", "2/3", 0.1364], ["Zn", "2d", "1/3", "2/3", 0.5593], ["As", "2d", "1/3", "2/3", 0.3957], ["As", "2d", "1/3", "2/3", 0.8645]], "relaxed_in": "r²SCAN", "starting_structure": "a calculated one from the Open Quantum Materials Database"}, "ground_state": {"method": "r²SCAN", "program": "dft", "energy_above_hull_meV_per_atom": 0, "magnetic_order": "none"}, "notes_on_the_results": {"notes": ["The zone's boundary is listed only where a wave doubles the cell. The softest mode there has 36% of its kinetic energy on Sr, 35% on As and 21% on Cu, and moves the atoms mostly perpendicular to c.", "The spectrum has no gap wider than 6 cm⁻¹.", "It's calculated as a metal, without LO–TO splitting, so if the real crystal has a gap, the top of each band of modes may be too low.", "The remaining notes are on the crystal's structure and ground state.", "The ground state's bands, in r²SCAN, touch or overlap only slightly, and that functional can close a real gap."]}, "run_times": {"this_property": ["r²SCAN single point (11 atoms, 288 k-points): 29 s on 4 vCPUs (AMD EPYC).", "r²SCAN single point, 49 runs: from 15 s (11 atoms, 768 k-points) to 2.9 min (22 atoms, 384 k-points) on 16 vCPUs (AMD EPYC), summing to 55 min.", "phonopy, phonon spectrum and thermal properties from given force constants (11 atoms): 2 s on 4 vCPUs (AMD EPYC).", "phonopy, phonon density of states from given force constants (11 atoms): 2 s on 4 vCPUs (AMD EPYC).", "phonopy, phonon dispersion from given force constants (11 atoms): 2 s on 4 vCPUs (AMD EPYC).", "Together these used 15 vCPU-hours."]}}